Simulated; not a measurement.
{"formula": "V4MnRu", "space_group": "Cmmm", "property": "plasma frequency and Fermi velocity", "method": {"name": "r²SCAN", "program": "The DFT code and BoltzTraP2 26.3.1", "known_error": "In our tests on 28 metals, its plasma frequencies missed the measured ones by 13% in the median and were mostly too high, most of all in the magnets Fe and FeSn, at 1.7 and 2.6 times the measured."}, "notes": ["BoltzTraP2 interpolated the bands from 4096 irreducible k-points. The sums over the Fermi surface are at 300 K, without spin–orbit coupling. The plasma frequency is Drude's, unscreened. All electrons are taken to have one mean free path λ, which isn't calculated. Correlations that make electrons heavier are left out.", "These are the figures of the magnetic order that is given, and can change much with that order.", "The remaining notes are on the crystal's structure and ground state.", "r²SCAN can give a metal moments that are too large, or that the real one lacks, and can choose the wrong order."], "values": {"plasma_frequency_eV": 3.82, "rms_fermi_velocity_1e5_m_per_s": 3.55, "resistivity_times_mean_free_path_1e-16_ohm_m2": 13.0, "lowest_plasma_frequency_eV": 3.13, "highest_plasma_frequency_eV": 4.15, "resistivity_times_mean_free_path_along_best_axis_1e-16_ohm_m2": 11.1, "resistivity_times_mean_free_path_along_worst_axis_1e-16_ohm_m2": 18.7}, "structure": {"cell": {"a": 4.173, "b": 8.96, "c": 4.163}, "sites": [["V", "4i", 0, 0.3331, 0], ["V", "4j", 0, 0.1646, 0.5], ["Mn", "2a", 0, 0, 0], ["Ru", "2c", 0.5, 0, 0.5]], "relaxed_in": "r²SCAN", "starting_structure": "a calculated one from the Alexandria database"}, "ground_state": {"method": "r²SCAN", "program": "dft", "energy_above_hull_meV_per_atom": 42, "magnetic_order": "antiferromagnetic"}, "notes_on_the_results": {"notes": ["The plasma frequency is 4.15 eV along c, 4.10 along a and 3.13 along b, with a root mean square of 3.82. On their own k-mesh, these sums have 0.58 states per eV and atom at the Fermi level.", "The resistivity times λ is 11.1 × 10⁻¹⁶ Ω m² along c, 11.4 along a and 18.7 along b, with a harmonic mean of 13.0."]}, "run_times": {"this_property": ["r²SCAN single point with band energies, 19 runs (12 atoms, 576 k-points, spin-polarised): from 18 s (bands at 216 k-points) to 75 s (bands at 512 k-points) on 16 vCPUs, summing to 11 min.", "BoltzTraP2, band interpolation and Boltzmann transport, 4 runs (12 atoms): from 6 s (22 bands, 100 irreducible k-points) to 21 s (26 bands, 1,469 irreducible k-points) on 4 vCPUs (Intel Xeon), summing to 43 s.", "BoltzTraP2, band interpolation and Boltzmann transport (12 atoms, 26 bands, 4,096 irreducible k-points): 58 s on 32 vCPUs (AMD EPYC).", "Together these used 3.5 vCPU-hours."]}}